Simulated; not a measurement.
{"formula": "Ca2PbSnTe4", "space_group": "I4/mmm", "property": "relaxed structure and formation energy", "method": {"name": "r²SCAN+rVV10", "program": "dft"}, "notes": ["A learned potential took the relaxation's first steps, and DFT finished it. No distortion of lower symmetry was looked for, except any that an order of spins or orbitals brings, so the crystal may be unstable against one.", "The values with spin–orbit coupling rest on a further run, with no atom moved. All the others leave it out. In our tests on four compounds of Pb, formation energies lay 0.12 eV per atom below measured enthalpies on average without the coupling, and 0.03 below with it.", "The hull is built from a list of measured and predicted phases of these elements, in the same method. Most of those were relaxed by a learned potential and then loosely by DFT, which in a few left the potential's cell as it was.", "Without spin–orbit coupling, which lowers free atoms of Tl, Pb, Bi and Po, the cohesive energy is too high.", "A label such as Te1 counts that element's sites, in the structure's order.", "The formation energy is relative to fcc Ca, fcc Pb, grey Sn and trigonal Te.", "Our list of phases has no other structure of this formula, so none was compared.", "Its two gaps alone don't show whether spin–orbit coupling has inverted the bands.", "Without spin–orbit coupling, the gap in r²SCAN+rVV10 of a compound of Pb, Bi or Po can be far wider than the real one, as it is in PbTe and Bi₂Te₃.", "With spin–orbit coupling a gap in r²SCAN+rVV10 is usually too narrow, unless the bands are inverted, so it needn't be nearer the real one than the gap without."], "caution": "Some of these results are doubtful; see the notes after them.", "values": {"formation_energy_eV_per_atom": -1.146, "energy_above_hull_meV_per_atom": 11, "cohesive_energy_eV_per_atom": 3.77, "band_gap_eV": 0.59, "gap_is_direct": true, "least_direct_gap_eV": 0.59, "density_g_per_cm3": 5.83, "volume_Å3_per_atom": 32.64, "magnetic_order": "none", "formation_energy_with_spin_orbit_eV_per_atom": -1.115, "band_gap_with_spin_orbit_eV": 0.05, "least_direct_gap_with_spin_orbit_eV": 0.05, "dimensions_of_bonding": 3, "is_polar": false, "nearest_neighbours_Å": {"Sn–Te": 3.16, "Ca–Te": 3.19, "Pb–Te": 3.19}, "neighbours": {"Ca": "6 Te (4 at 3.19 and 2 at 3.20 Å) [CaTe₆ octahedron]", "Pb": "6 Te (4 at 3.19 and 2 at 3.24 Å) [PbTe₆ octahedron]", "Sn": "6 Te (2 at 3.16 and 4 at 3.19 Å) [SnTe₆ octahedron]", "Te1": "2 Pb at 3.19 Å, 2 Sn at 3.19 Å and 2 Ca at 3.20 Å", "Te2": "1 Sn at 3.16 Å, 4 Ca at 3.19 Å and 1 Pb at 3.24 Å"}, "lowest_mixture_of_other_formulas": [{"formula": "CaTe", "space_group": "Fm-3m", "share_of_atoms": 0.5, "formation_energy_eV_per_atom": -1.927, "structure_is_from": "the Materials Project"}, {"formula": "PbTe", "space_group": "Fm-3m", "share_of_atoms": 0.25, "formation_energy_eV_per_atom": -0.489, "structure_is_from": "the Materials Project"}, {"formula": "SnTe", "space_group": "Fm-3m", "share_of_atoms": 0.25, "formation_energy_eV_per_atom": -0.283, "structure_is_from": "the Materials Project"}], "energy_above_that_mixture_meV_per_atom": 11}, "structure": {"cell": {"a": 6.389, "c": 12.794}, "sites": [["Ca", "4d", 0, 0.5, 0.25], ["Pb", "2a", 0, 0, 0], ["Sn", "2b", 0, 0, 0.5], ["Te", "4c", 0, 0.5, 0], ["Te", "4e", 0, 0, 0.2531]], "relaxed_in": "r²SCAN+rVV10", "before_relaxation": {"source": "a calculated one from the Alexandria database", "space_group": "I4/mmm", "cell": {"a": 6.448, "c": 12.892}, "sites": [["Ca", "4d", 0, 0.5, 0.25], ["Pb", "2a", 0, 0, 0], ["Sn", "2b", 0, 0, 0.5], ["Te", "4c", 0, 0.5, 0], ["Te", "4e", 0, 0, 0.2532]]}}, "notes_on_the_results": {"notes": ["With a gap as narrow as this crystal's, r²SCAN+rVV10 can put the wrong valley lowest, as it does in Ge.", "Through its 6 Te, Ca shares edges with 4 Ca, 4 Pb and 4 Sn, and corners with 6 Ca (Ca–Te–Ca 179 to 180°). Through its 6 Te, Pb shares edges with 8 Ca and 4 Sn, and corners with 4 Pb (Pb–Te–Pb 180°) and 2 Sn. Through its 6 Te, Sn shares edges with 8 Ca and 4 Pb, and corners with 2 Pb and 4 Sn (Sn–Te–Sn 180°).", "No moments survive from a start with parallel spins.", "The band gap is direct, at the zone-boundary point k = (0.5, 0.5, 0). Here k is in the reciprocal axes of the conventional cell."], "on_the_method": {"known_error": "On compounds with a large volume per atom in our tests, it missed measured formation enthalpies by 0.06 eV per atom and volumes by 1.7% on average. Its competing phases and elements may have used any of our builds. Put on one zero, their energies agreed within 0.13 meV per atom in nine of ten, but about one magnetic run in fifty ended in another state."}}, "run_times": {"relaxation_and_ground_state": ["The learned potential PET-MAD, first guess at the structure, which DFT may not use (8 atoms): 9 s on 4 vCPUs (AMD EPYC).", "r²SCAN+rVV10 single point, 3 runs (8 atoms): from 7 s (3×3×3 k-mesh) to 18 s (32 k-points, spin-polarised) on 4 vCPUs (Intel Xeon), summing to 42 s.", "r²SCAN+rVV10 relaxation (8 atoms, 75 k-points, 4 steps): 18 s on 4 vCPUs (Intel Xeon).", "r²SCAN+rVV10 single point with band energies, 2 runs (8 atoms, 32 k-points): 15 s (bands at 14 k-points) and 26 s (bands at 40 k-points) on 4 vCPUs (Intel Xeon).", "r²SCAN+rVV10+SOC single point with band energies (8 atoms, 3×3×3 k-mesh, bands at 7 k-points): 20 s on 4 vCPUs (Intel Xeon).", "r²SCAN+rVV10+SOC single point with band energies (8 atoms, 3×3×3 k-mesh, with a search for the band edges over many further k-points): 14 s on 16 vCPUs (Intel Xeon).", "Together these used 12 vCPU-minutes."]}}